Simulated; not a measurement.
{"material": "amorphous Zn₅₅Si₃₀Ga₁₅ oxide", "nominal_atomic_percent": {"Ga": 6.32, "O": 57.89, "Si": 12.63, "Zn": 23.16}, "how_its_cells_were_made": "The learned potential PET-MAD-S 1.6 cooled 6 melts of about 97 atoms (starting temperature 3400 to 4000 K) at 76 to 88 K/ps, with its pressure corrected to DFT's, to 45% of their starting temperature, and then to 300 K in a few ps. VASP, in r²SCAN+rVV10 without spin, then relaxed each glass's atoms and volume at 0 K. Springs kept the hot anions from pairing. So fast a quench leaves more disorder than a real glass has, and the composition may really crystallise or unmix.", "cell": "Number 3 of 6. One cell's values scatter about the glass's.", "atoms_in_the_cell": {"Ga": 6, "O": 58, "Si": 13, "Zn": 23}, "structure": {"method": "A learned potential's quench, last relaxed in r²SCAN+rVV10 by our DFT code.", "cubic_cell_side_angstrom": 10.751, "positions_angstrom": {"Ga": [[0.51, 0.48, 4.65], [10.2, 5.62, 8.84], [2.95, 6.62, 9.95], [7.39, 7.64, 4.42], [4.22, 8.52, 3.84], [7.78, 9.08, 1.59]], "O": [[2.85, 3.46, 0.75], [5.69, 2.07, 1.66], [0.15, 6.99, 5.0], [3.04, 9.9, 7.96], [6.58, 5.39, 7.21], [0.78, 9.74, 3.53], [0.57, 4.63, 9.88], [8.37, 2.26, 3.6], [0.94, 8.9, 6.5], [1.52, 10.24, 0.93], [8.67, 2.92, 5.99], [6.1, 5.81, 10.05], [4.44, 9.87, 5.04], [9.08, 4.51, 7.97], [10.67, 6.71, 2.34], [2.02, 6.48, 6.81], [4.36, 7.84, 10.33], [6.68, 8.22, 9.1], [10.59, 2.35, 7.71], [5.47, 0.11, 8.01], [9.32, 6.54, 10.21], [6.7, 7.65, 0.96], [2.44, 0.85, 3.16], [3.64, 2.62, 4.74], [9.51, 0.39, 5.29], [7.44, 4.95, 1.97], [3.23, 9.13, 2.41], [3.94, 5.08, 5.66], [2.47, 6.14, 0.98], [6.43, 10.27, 1.84], [5.78, 3.06, 9.63], [9.96, 0.97, 2.06], [10.06, 3.74, 2.12], [2.27, 1.96, 8.87], [6.05, 3.75, 4.62], [3.5, 5.16, 9.05], [8.29, 3.38, 10.57], [8.22, 6.0, 4.42], [8.43, 8.66, 3.27], [4.45, 0.2, 0.08], [0.26, 2.25, 4.08], [9.15, 9.26, 0.41], [4.63, 4.86, 1.9], [5.72, 7.49, 3.64], [10.69, 1.63, 10.22], [7.89, 2.14, 8.29], [10.35, 7.02, 7.69], [0.64, 10.71, 8.35], [7.0, 0.92, 10.44], [7.07, 0.8, 5.61], [4.52, 7.47, 6.78], [7.29, 8.42, 6.05], [2.17, 4.63, 3.07], [1.61, 7.87, 10.01], [4.96, 3.09, 6.97], [3.02, 7.24, 4.53], [1.8, 0.47, 5.97], [8.74, 9.86, 8.29]], "Si": [[4.66, 3.65, 5.48], [9.88, 2.31, 2.85], [1.65, 10.15, 7.22], [0.65, 7.31, 6.5], [5.81, 0.63, 0.89], [8.37, 1.57, 5.09], [1.99, 10.2, 2.47], [5.93, 7.4, 10.29], [0.7, 1.5, 8.81], [7.26, 2.43, 9.8], [3.44, 6.57, 5.99], [3.0, 4.81, 1.69], [9.13, 3.0, 7.56]], "Zn": [[5.3, 4.66, 8.41], [5.97, 6.19, 2.26], [7.83, 5.32, 0.06], [4.82, 3.4, 0.5], [6.52, 7.23, 7.35], [8.4, 9.9, 6.45], [10.26, 3.38, 0.2], [3.61, 0.74, 4.81], [10.27, 8.24, 3.54], [9.18, 5.47, 2.79], [7.01, 10.21, 8.96], [9.07, 8.34, 9.38], [2.11, 2.79, 3.53], [4.66, 9.42, 6.91], [3.02, 9.23, 0.13], [7.42, 4.81, 5.66], [10.38, 10.73, 0.5], [3.83, 0.7, 9.02], [6.66, 3.34, 2.81], [0.43, 7.02, 0.53], [2.3, 3.77, 9.58], [1.42, 6.3, 3.65], [6.08, 1.61, 7.02]]}}, "density": {"method": "The volume that VASP's r²SCAN+rVV10 gave after the learned potential's quench.", "known_error": "It was 4% from the measured density (root mean square) in 45 oxide glasses and dense films.", "g_per_cm3": 4.3}, "thermal_conductivity": {"method": "Calculated by the harmonic theory of Allen and Feldman, in r²SCAN+rVV10 without spin, by our plane-wave PAW DFT code. That relaxed the cell's atoms again at its volume, to 0.003 eV/Å, and found its force constants by perturbation theory, at 500 eV and Γ. They were interpolated to 4×4×4 wavevectors, with the long-ranged forces of the Born charges. A mode's diffusivity sums its couplings to the others by the heat flux, and we gave that sum's delta function a Gaussian's standard deviation of 1.1 meV, which is four spacings of the lower half of the modes. The modes have Bose–Einstein statistics, and the structure is frozen at every temperature. Anharmonicity, the long free paths of sound waves, any electrons' heat and a film's interfaces are left out.", "known_error": "It usually reads low, and it failed its check on films. For about 55 bulk oxide glasses at room temperature, it gave a median 0.8 of the measured value, and 0.65 to 1.1 for eight in ten. About a quarter of those were measured as diffusivities, which we multiplied by our own heat capacities. For 19 oxide and nitride films the median was 0.8 too, but that range was 0.5 to 1.6, and it predicted the changes between one laboratory's films no better than assuming none. In–Zn and In–Ga–Zn oxides read 0.45 to 0.75, and no oxide of Hf or Zr could be checked. Other temperatures are nearly unchecked, and the cold values can be much lower still, as Si₃N₄'s was at 100 K.", "at_300_k_w_per_m_k": 0.665, "along_x_y_and_z_at_300_k_w_per_m_k": [0.655, 0.732, 0.608], "by_temperature_w_per_m_k": {"100 K": 0.41, "150 K": 0.519, "200 K": 0.587, "250 K": 0.633, "300 K": 0.665, "400 K": 0.707, "500 K": 0.732, "600 K": 0.747}}, "dielectric_response": {"method": "Perturbation theory in r²SCAN+rVV10 by our DFT code, on a shifted 2×2×2 mesh, with the ions' part from the harmonic modes at Γ. One soft mode can dominate that part in a cell.", "known_error": "These weren't themselves checked against measurements. In 356 oxide cells both constants were a median 2% above those of a method in VASP, whose static constant erred by about 25% against measured oxides. That one was 1.6 to 1.8 times too high for five of nine films with much La or Zr, and only 0.4 to 0.6 of the four highest measured constants, those of Nb₂O₅, SrTa₂O₆, LaLuO₃ and a bismuth borate.", "electronic_dielectric_constant": 3.14, "static_dielectric_constant": 9.08, "mean_born_charges_e": {"Ga": 2.75, "O": -1.82, "Si": 3.18, "Zn": 2.08}}, "run_times": ["r²SCAN+rVV10 relaxation, perturbation theory with a field and Allen–Feldman sums in our DFT code (100 atoms): 571 s on 16 vCPUs (AMD EPYC)."]}